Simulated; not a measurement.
{"formula": "Sc3O", "space_group": "P6_3/mcm", "property": "surface energy and work function", "of": {"face": "(0 0 0 1)", "termination": "half a plane of O, with 3 Sc at 1.33 Å beneath it as cut"}, "method": {"name": "r²SCAN on a slab", "program": "dft", "known_error": "In our r²SCAN tests, work functions were 0.2 eV too low on average and up to 0.7 (37 faces of 16 crystals), and five elements' mean surface energies within 21% of measurement; compounds' are untested."}, "notes": ["The surface stress is rough: in our test on one face of a metal, it went from 0.8 to 1.9 N/m with the mesh and the thickness.", "The cut leaves half of one plane on each side, and a face that ends in a whole plane can have very different values.", "The cut breaks 32.7 Sc–Sc (3.20 to 3.37 Å) and 10.9 Sc–O (2.22 Å) bonds per nm², for the two new faces together.", "The slab is bare and stoichiometric. A learned potential (PET-OMat) chose its cut and starting positions, from which r²SCAN relaxed it. A reconstruction may have been missed, and no other thickness was tried."], "values": {"surface_energy_J_per_m2": 1.54, "work_function_eV": 3.84, "tensile_surface_stress_averaged_over_directions_N_per_m": 0.1, "outer_atoms_move_out_from_slab_middle_A": {"O": -0.15}}, "structure": {"cell": {"a": 5.641, "c": 5.319}, "sites": [["Sc", "6g", 0.3161, 0, 0.25], ["O", "2b", 0, 0, 0]], "relaxed_in": "r²SCAN", "starting_structure": "a calculated one from the Alexandria database", "slab": {"atoms": 48, "thickness_A": 16.0, "surface_cell": {"a": 5.64, "b": 9.77, "gamma": 90.0}}}, "ground_state": {"method": "r²SCAN", "program": "dft", "energy_above_hull_meV_per_atom": 32, "magnetic_order": "none"}, "notes_on_the_results": {"notes": ["Another cut of this face gives 1.56 J/m², as the mean of its two sides."]}, "run_times": {"this_property": ["The learned potential PET-OMat, first guess at the structure, which DFT may not use (8 atoms): 8 s on 4 vCPUs (AMD EPYC).", "The learned potential PET-OMat, screening and relaxations of candidate slabs, 3 runs (at most 112 atoms): from 29 s (1 face) to 2.4 min (13 faces) on 16 vCPUs (Intel Xeon), summing to 3.6 min.", "r²SCAN relaxation in a fixed cell, 6 runs (cell with vacuum): from 21 s (24 atoms, 49 k-points, 5 steps) to 3.1 min (80 atoms, 15 k-points, 6 steps) on 16 vCPUs, summing to 7.0 min.", "r²SCAN single point, 8 runs: from 22 s (24 atoms, 110 k-points, cell with vacuum) to 4.7 min (80 atoms, 28 k-points, cell with vacuum) on 16 vCPUs, summing to 10 min.", "r²SCAN single point, 3 runs (8 atoms): from 14 s (1,300 k-points) to 44 s (1,540 k-points) on 4 vCPUs (AMD EPYC), summing to 96 s.", "Together these used 5.7 vCPU-hours.", "These runs were for 6 cuts of its faces together."]}}